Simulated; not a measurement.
{"formula": "GdRh3", "space_group": "P6_3/mmc", "property": "magnetic ground state among collinear orders", "method": {"name": "r²SCAN", "program": "dft", "known_error": "On compounds whose moments are Gd's in our tests, it told rightly whether a magnet has a net moment or is an antiferromagnet in 74 of 88, and gave a net moment to 14 of the 68 antiferromagnets. Its competing phases and elements may have used any of our builds. Put on one zero, their energies agreed within 0.13 meV per atom in nine of ten, but about one magnetic run in fifty ended in another state."}, "notes": ["The moments are spins alone, and a site's is that within a sphere whose radius is about 0.4 of its atom's shortest bond.", "A label such as Gd1 counts that element's sites, in the structure's order.", "The polarisation is averaged over about 0.1 eV.", "r²SCAN can choose the wrong magnetic order in a metal."], "caution": "Some of these results are doubtful; see the notes after them.", "values": {"magnetic_order": "ferromagnetic", "kind_of_order_is_decided_in_this_method": true, "net_moment_μB_per_formula_unit": 6.96, "magnetisation_T": 1.18, "site_moments_μB": {"Gd1": 7.06, "Gd2": 7.07, "Rh1": -0.09, "Rh2": -0.06, "Rh3": -0.07, "Rh4": -0.11}, "spin_polarisation_at_fermi_level_percent": 3, "list_of_orders": [{"order": "parallel spins", "energy_meV_per_magnetic_atom": 0}, {"order": "spins opposed in all of the Gd2–Gd2 pairs at 3.36 Å, none of the Gd1–Gd2 pairs at 3.62 Å and all of the Gd2–Gd2 pairs at 6.22 Å", "energy_meV_per_magnetic_atom": 5.4}, {"order": "spins opposed in none of the Gd2–Gd2 pairs at 3.36 Å, all of the Gd1–Gd2 pairs at 3.62 Å and none of the Gd2–Gd2 pairs at 6.22 Å", "energy_meV_per_magnetic_atom": 6.3}]}, "structure": {"cell": {"a": 5.239, "c": 17.425}, "sites": [["Gd", "2c", "1/3", "2/3", 0.25], ["Gd", "4f", "1/3", "2/3", 0.0421], ["Rh", "2a", 0, 0, 0], ["Rh", "2b", 0, 0, 0.25], ["Rh", "2d", "1/3", "2/3", 0.75], ["Rh", "12k", 0.1671, 0.3342, 0.6269]], "relaxed_in": "r²SCAN", "starting_structure": "a calculated one from the Materials Project"}, "ground_state": {"method": "r²SCAN", "program": "dft", "energy_above_hull_meV_per_atom": 0}, "notes_on_the_results": {"notes": ["By their coarse meshes of k-points, the list's energies can be several meV off.", "This is the lowest state found from nine collinear starts. The list's distances and energies, per Gd, are from rougher runs with fewer k-points, on the structure relaxed from parallel spins. With the full k-points, and relaxed only where that promised a gain, the best other state lies 5.6 meV per Gd higher. The list leaves out further states, from +8.8 up."]}}